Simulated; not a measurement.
{"formula": "Gd2ICl5", "space_group": "Pm", "property": "Bader charges", "method": {"name": "r²SCAN+rVV10, with Bader's analysis of the density", "program": "our DFT code", "known_error": "In our tests on over 100 crystals, our DFT code's and VASP's mean charges of an element differed by 0.01 e in the median, and by about 0.3 e at most, in perchlorates, where our DFT code's match a calculation with all the electrons."}, "notes": ["Sites are numbered by element in the order of the structure's list, and are given only where an element's atoms differ by 0.05 e or more.", "A Bader charge is not an oxidation state: in a salt it's usually smaller, and in an alloy it also counts how the atoms share the space.", "Our own script averages the atoms' charges, and gives any maximum of the density on a bond between two like atoms of a non-metal or metalloid to those atoms.", "The values leave out spin–orbit coupling.", "The remaining notes are on the crystal's structure and ground state.", "The gap of a halide in r²SCAN+rVV10 is typically 25 to 35% too narrow, by our tests.", "With spin–orbit coupling a gap in r²SCAN+rVV10 is usually too narrow, so it needn't be nearer the real one than the gap without.", "r²SCAN+rVV10 can choose the wrong magnetic order, or give one to a crystal that really has none."], "caution": "The crystal's structure or ground state is in some doubt; see the notes after the results.", "values": {"mean_charges_e": {"Gd": 2.08, "I": -0.57, "Cl": -0.72}, "charges_of_unlike_sites_e": {"Gd1": 2.11, "Gd2": 2.04}, "mean_basin_volumes_Å3": {"Gd": 16.1, "I": 42.2, "Cl": 27.0}}, "structure": {"cell": {"a": 7.42, "b": 4.001, "c": 7.808, "beta": 112.18}, "sites": [["Gd", "1a", 0, 0, 0], ["Gd", "1b", 0.389, 0.5, 0.7042], ["I", "1a", 0.4316, 0, 0.4142], ["Cl", "1a", 0.1116, 0, 0.652], ["Cl", "1a", 0.5914, 0, 0.949], ["Cl", "1b", 0.2686, 0.5, 0.0112], ["Cl", "1b", 0.7978, 0.5, 0.7491], ["Cl", "1b", 0.9589, 0.5, 0.2231]], "relaxed_in": "r²SCAN+rVV10", "starting_structure": "a calculated one, made by putting other elements into a structure from the Materials Project or the Crystallography Open Database and relaxing it with the learned potential PET-OMat"}, "ground_state": {"method": "r²SCAN+rVV10", "program": "our DFT code", "energy_above_hull_meV_per_atom": 23, "magnetic_order": "ferromagnetic", "kind_of_order_is_decided_in_this_method": false}, "notes_on_the_results": {"notes": ["The basins leave out 2% of the cell, where the density is under 0.001 electrons per bohr³.", "The remaining notes are on the crystal's structure and ground state.", "The crystal's relaxation moved far from the starting structure.", "The crystal's strongest bonds, judged by their lengths, formed layers before its relaxation, and now form a three-dimensional network.", "The magnetic order is undecided, since the lowest states are too close to rank with confidence."]}, "run_times": {"this_property": ["Our DFT code, r²SCAN+rVV10 single point with Bader charges (8 atoms, 288 k-points, spin-polarised): 81 s on 16 vCPUs (AMD EPYC)."]}}